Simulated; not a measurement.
{"material": "amorphous SiO₂/largely crystalline HfO₂ with an oxide layer of 75% Sr and 25% Al", "family": "dipole layers between amorphous silica and largely crystalline hafnia", "design": {"dopant": "Al", "codopant": "Sr", "share": 75}, "added_cations_1e14_per_cm2": {"Al": 1.81, "Sr": 5.44}, "method": "Learned potentials made this structure. NEP89 quenched the two films, and PET-MAD relaxed them, and then, with every mass set to 25 u, melted the middle of the stack at 5000 K, held it at 3200 K for 4.5 ps, cooled it to 1400 K in 9 ps and then to 100 K, and relaxed it. r²SCAN at 500 eV (PAW, Γ point, dipole correction) then relaxed it for up to 12 steps, towards 0.12 eV/Å. Atoms tagged 0 stayed where the potentials put them, and those tagged 2 moved as one body. The undoped stacks' and crystalline oxides' values were calculated beforehand in the DFT code, with the same PAW files. A threshold shift is the vacuum step of a blank, which is the same stack with a layer of HfO₂, less this stack's.", "check_against_measurements": "This method missed its check: for six elements, differences between mean shifts were 0.32 V off, where 0.25 was allowed and predicting no change gives 0.44. That supports a large change's direction, and not its size. The other quantities are unchecked. Measured with Al alone, in other stacks: +40 mV for each 10¹⁴/cm² (Suarez-Segovia et al., IEEE Electron Device Letters), and +0.12 V for 0.56 nm of its oxide (Zheng et al., IEEE Transactions on Electron Devices, 2022). Measured with Sr alone, in other stacks: the most negative of five caps of unknown dose (Kirsch et al., Applied Physics Letters, 2008), whose shifts were 0.25 to 0.6 V in size (Sivasubramani et al., VLSI Symposium 2007).", "limits": "There is no silicon channel, gate metal or fixed charge, and the layer was put at the interface by hand. The potentials have no explicit long-range electrostatics. PET-MAD's energies favour large dipoles more than r²SCAN's do, so it probably exaggerates differences between layers. The slab's free faces can set its gap. The melt's height is fixed by an assumed volume for each oxide, which the added thickness mostly repeats.", "note": "This is one small glass. Its step scatters from glass to glass by 0.6 to 1.2 V, depending on the layer, so only the mean of many is a prediction. A state's shares are as the DFT code divides it among the atoms, and another division would give other shares.", "zero_of_the_shifts": "The blank only adds HfO₂ to HfO₂, which should shift nothing, yet its vacuum step lies 0.26 ± 0.05 V from that of the stack with no layer, for an unknown cause. So the zero of these shifts is unsure by about that much, and those from the blank were mostly more negative than the measured ones.", "threshold_shift_of_all_cells_V": {"mean": -0.864, "standard_error": 0.083, "cells": 128, "mean_from_the_stack_with_no_layer": -0.599}, "r2SCAN": {"vacuum_step_hafnia_less_silica_eV": -1.568, "slab_gap_eV": 3.912, "highest_filled_state_shares": {"Si": 0.04, "O": 0.95, "Hf": 0.0, "Sr": 0.01, "Al": 0.0}, "lowest_empty_state_shares": {"Si": 0.0, "O": 0.39, "Hf": 0.61, "Sr": 0.0, "Al": 0.0}, "threshold_shift_V": 0.172, "largest_force_left_eV_per_angstrom": 0.061, "dopants": {"Al": {"effective_coordination_number": 3.93, "oxygen_bond_angstrom": 1.781, "share_of_its_oxygens_on_Si": 0.12, "share_of_its_oxygens_on_Hf": 0.88}, "Sr": {"effective_coordination_number": 5.5, "oxygen_bond_angstrom": 2.544, "share_of_its_oxygens_on_Si": 0.54, "share_of_its_oxygens_on_Hf": 0.64}}, "Si_O_Si_bridges": 42, "oxygens_on_one_Si": 12, "O_O_bonds": 0}, "structure_from_the_learned_potentials": {"cell_angstrom": [10.5, 10.5, 29.0], "elements": "Si O O Si O O O O O O O O O O Si O O O O Si O Si O Si O O O Si O O Si O Si Si O O O O O Si O O Si Si Si Si Si O O O O O O Si Si O O O Si Si Si Si O O O O O O Si Si O O O O Hf O O Hf Hf O O Hf O O O O O Hf Hf O O Hf Hf O O Hf O O O O O Hf O O O Hf Hf Hf O O Hf O O O Hf O O O O O O O O Hf O Hf Hf Hf Hf O O O O O O O O Hf Hf Hf Hf O O O Sr Sr O Sr O O O O Sr Al Sr O O Al Sr O O", "tags": "10011111001101001000000010101101100110010001010000011001001111001111100122122122222111111222112121112121222112121222112211221121211122121222111111111111111111111", "positions_angstrom": [[5.521, 5.516, 10.126], [6.033, 1.217, 6.51], [3.886, 8.082, 8.826], [3.335, 4.576, 12.193], [1.177, 1.512, 12.074], [0.463, 6.977, 11.999], [10.057, 0.438, 10.18], [7.007, 5.03, 10.668], [4.447, 2.524, 8.237], [1.002, 2.716, 5.473], [3.311, 3.029, 12.63], [7.629, 2.716, 11.873], [8.086, 0.843, 8.196], [1.495, 7.798, 9.927], [3.244, 1.565, 8.766], [6.092, 9.52, 8.042], [1.715, 4.816, 11.93], [9.304, 9.105, 8.245], [6.905, 5.936, 6.239], [1.547, 9.244, 6.077], [5.449, 5.414, 8.489], [9.769, 4.477, 8.706], [0.288, 3.91, 7.606], [2.596, 6.413, 6.2], [8.18, 1.09, 14.953], [10.462, 9.365, 5.798], [6.72, 3.326, 15.588], [6.982, 0.121, 7.212], [3.904, 5.49, 13.411], [4.244, 4.793, 10.846], [2.14, 1.703, 6.088], [9.37, 4.878, 11.873], [3.642, 5.622, 15.063], [4.805, 9.402, 9.013], [7.857, 9.764, 6.144], [8.919, 3.482, 9.644], [3.221, 7.873, 11.905], [8.753, 5.523, 8.016], [1.642, 5.239, 5.602], [2.825, 1.626, 11.899], [5.622, 3.816, 6.337], [9.032, 7.354, 6.181], [8.516, 5.862, 6.452], [7.974, 2.343, 15.916], [4.952, 2.414, 6.686], [0.151, 0.286, 11.71], [9.152, 8.893, 6.61], [4.192, 6.049, 6.18], [2.104, 0.169, 5.536], [2.278, 7.878, 5.495], [9.487, 4.816, 5.591], [2.963, 1.89, 10.294], [1.159, 9.513, 11.816], [5.515, 5.344, 6.853], [2.284, 7.912, 8.577], [5.037, 9.524, 10.606], [2.138, 6.531, 7.755], [2.01, 1.713, 7.724], [8.801, 10.249, 9.334], [1.642, 8.053, 11.501], [0.342, 5.455, 11.352], [8.19, 3.905, 11.054], [3.814, 0.082, 8.604], [1.738, 9.137, 7.68], [0.232, 5.32, 9.756], [9.564, 0.045, 12.89], [5.538, 7.019, 10.788], [3.699, 0.542, 12.645], [4.8, 8.263, 11.625], [0.465, 4.179, 6.016], [3.65, 2.209, 5.738], [5.789, 8.573, 12.848], [7.161, 10.081, 23.46], [1.913, 3.07, 23.478], [7.389, 8.536, 19.373], [1.913, 10.075, 23.466], [4.356, 6.567, 23.527], [5.11, 6.621, 17.962], [5.785, 3.07, 21.986], [9.6, 3.074, 23.524], [7.16, 3.078, 23.454], [0.54, 10.076, 21.994], [9.602, 6.578, 23.518], [6.672, 5.222, 17.581], [3.848, 9.164, 16.236], [8.506, 2.925, 19.746], [3.189, 10.166, 19.642], [2.07, 1.324, 19.245], [7.35, 4.668, 19.476], [1.913, 6.578, 23.476], [4.356, 3.065, 23.522], [0.542, 3.077, 22.003], [2.137, 4.625, 19.396], [6.003, 3.141, 19.744], [9.925, 4.825, 21.708], [10.188, 0.168, 14.957], [1.949, 8.323, 21.514], [0.326, 1.357, 18.117], [0.653, 9.896, 19.688], [3.15, 1.016, 17.513], [7.197, 8.325, 21.509], [10.323, 6.557, 17.85], [9.924, 8.326, 21.702], [8.171, 2.001, 17.52], [1.952, 4.828, 21.521], [8.455, 8.326, 23.091], [3.205, 1.318, 23.099], [4.504, 10.018, 18.062], [3.188, 2.943, 19.382], [7.199, 4.833, 21.505], [9.865, 3.148, 18.28], [4.356, 10.068, 23.524], [9.096, 7.799, 18.757], [9.602, 10.076, 23.517], [8.452, 1.325, 23.088], [7.196, 1.326, 21.502], [0.706, 3.125, 19.897], [6.3, 6.583, 19.783], [9.924, 1.329, 21.704], [4.669, 1.319, 21.703], [7.383, 6.403, 14.333], [5.819, 0.991, 17.739], [4.674, 4.822, 21.711], [3.205, 8.317, 23.1], [3.772, 5.315, 18.491], [7.744, 5.2, 15.79], [8.452, 4.825, 23.091], [2.07, 8.393, 19.424], [5.786, 10.071, 21.992], [9.669, 9.833, 16.673], [6.261, 8.416, 17.686], [1.087, 6.551, 19.778], [1.949, 1.33, 21.514], [4.672, 8.319, 21.709], [0.925, 4.603, 17.727], [7.162, 6.577, 23.47], [8.457, 10.316, 19.239], [0.543, 6.576, 21.999], [5.791, 6.572, 21.997], [3.208, 4.819, 23.104], [7.104, 1.363, 19.265], [5.973, 10.067, 19.865], [9.124, 5.092, 18.69], [3.896, 8.004, 18.749], [6.078, 8.346, 15.184], [4.671, 3.157, 17.38], [1.375, 7.992, 17.509], [2.969, 0.863, 15.004], [4.911, 6.287, 15.891], [7.882, 9.61, 10.482], [3.259, 4.149, 15.578], [1.359, 9.483, 14.949], [6.97, 0.553, 12.273], [2.241, 8.33, 15.923], [0.846, 4.212, 15.138], [2.408, 6.682, 15.254], [9.153, 3.564, 15.974], [9.968, 10.266, 18.315], [7.858, 7.239, 12.033], [9.505, 6.159, 16.124], [0.737, 1.76, 15.132]]}, "structure_after_r2SCAN": {"cell_angstrom": [10.5, 10.5, 29.0], "elements": "Si O O Si O O O O O O O O O O Si O O O O Si O Si O Si O O O Si O O Si O Si Si O O O O O Si O O Si Si Si Si Si O O O O O O Si Si O O O Si Si Si Si O O O O O O Si Si O O O O Hf O O Hf Hf O O Hf O O O O O Hf Hf O O Hf Hf O O Hf O O O O O Hf O O O Hf Hf Hf O O Hf O O O Hf O O O O O O O O Hf O Hf Hf Hf Hf O O O O O O O O Hf Hf Hf Hf O O O Sr Sr O Sr O O O O Sr Al Sr O O Al Sr O O", "tags": "10011111001101001000000010101101100110010001010000011001001111001111100122122122222111111222112121112121222112121222112211221121211122121222111111111111111111111", "positions_angstrom": [[5.481, 5.48, 10.121], [6.033, 1.217, 6.51], [3.886, 8.082, 8.826], [3.231, 4.447, 12.08], [1.098, 1.46, 12.121], [0.528, 6.896, 12.017], [10.042, 0.439, 10.147], [6.963, 4.995, 10.67], [4.447, 2.524, 8.237], [1.002, 2.716, 5.473], [3.33, 2.919, 12.541], [7.66, 2.713, 11.913], [8.086, 0.843, 8.196], [1.496, 7.809, 9.93], [3.244, 1.565, 8.766], [6.092, 9.52, 8.042], [1.62, 4.598, 11.77], [9.304, 9.105, 8.245], [6.905, 5.936, 6.239], [1.547, 9.244, 6.077], [5.449, 5.414, 8.489], [9.769, 4.477, 8.706], [0.288, 3.91, 7.606], [2.596, 6.413, 6.2], [7.609, 0.796, 14.685], [10.462, 9.365, 5.798], [6.071, 2.999, 15.298], [6.982, 0.121, 7.212], [3.624, 5.418, 13.306], [4.194, 4.733, 10.784], [2.14, 1.703, 6.088], [9.333, 4.887, 11.868], [3.08, 5.411, 14.872], [4.805, 9.402, 9.013], [7.857, 9.764, 6.144], [8.922, 3.48, 9.65], [3.194, 7.908, 11.922], [8.753, 5.523, 8.016], [1.642, 5.239, 5.602], [2.748, 1.542, 11.868], [5.622, 3.816, 6.337], [9.032, 7.354, 6.181], [8.516, 5.862, 6.452], [7.327, 2.036, 15.655], [4.952, 2.414, 6.686], [0.059, 0.253, 11.687], [9.152, 8.893, 6.61], [4.192, 6.049, 6.18], [2.104, 0.169, 5.536], [2.278, 7.878, 5.495], [9.487, 4.816, 5.591], [2.855, 1.842, 10.272], [1.049, 9.469, 11.825], [5.515, 5.344, 6.853], [2.284, 7.912, 8.577], [5.033, 9.524, 10.597], [2.138, 6.531, 7.755], [2.01, 1.713, 7.724], [8.781, 10.243, 9.321], [1.614, 8.039, 11.507], [0.312, 5.423, 11.32], [8.171, 3.893, 11.05], [3.814, 0.082, 8.604], [1.738, 9.137, 7.68], [0.178, 5.382, 9.727], [9.377, -0.008, 12.761], [5.472, 6.982, 10.786], [3.55, 0.397, 12.597], [4.763, 8.259, 11.593], [0.465, 4.179, 6.016], [3.65, 2.209, 5.738], [5.767, 8.58, 12.794], [6.436, 9.739, 23.212], [1.188, 2.728, 23.229], [6.706, 8.211, 19.159], [1.188, 9.733, 23.217], [3.632, 6.225, 23.278], [4.433, 6.296, 17.796], [5.061, 2.728, 21.737], [8.876, 2.732, 23.275], [6.436, 2.736, 23.205], [-0.184, 9.734, 21.745], [8.877, 6.235, 23.269], [5.984, 4.861, 17.356], [3.194, 8.847, 16.04], [7.805, 2.581, 19.472], [2.46, 9.836, 19.421], [1.353, 0.996, 19.004], [6.667, 4.316, 19.236], [1.188, 6.235, 23.227], [3.632, 2.723, 23.273], [-0.182, 2.734, 21.754], [1.428, 4.295, 19.15], [5.299, 2.8, 19.492], [9.201, 4.483, 21.46], [9.654, -0.056, 14.848], [1.224, 7.981, 21.265], [-0.403, 1.002, 17.892], [-0.066, 9.544, 19.456], [2.459, 0.692, 17.302], [6.472, 7.982, 21.26], [9.632, 6.227, 17.619], [9.199, 7.984, 21.454], [7.473, 1.662, 17.251], [1.227, 4.486, 21.272], [7.73, 7.983, 22.842], [2.48, 0.976, 22.85], [3.807, 9.694, 17.868], [2.474, 2.614, 19.14], [6.474, 4.491, 21.256], [9.174, 2.818, 18.005], [3.631, 9.726, 23.276], [8.398, 7.479, 18.51], [8.877, 9.733, 23.268], [7.727, 0.983, 22.839], [6.471, 0.984, 21.254], [-0.007, 2.794, 19.644], [5.616, 6.238, 19.562], [9.2, 0.986, 21.455], [3.944, 0.976, 21.454], [6.782, 6.13, 14.15], [5.128, 0.652, 17.471], [3.95, 4.479, 21.462], [2.48, 7.975, 22.851], [3.062, 4.997, 18.257], [7.07, 4.875, 15.557], [7.728, 4.483, 22.842], [1.369, 8.057, 19.191], [5.062, 9.729, 21.743], [8.984, 9.476, 16.453], [5.574, 8.094, 17.507], [0.371, 6.213, 19.538], [1.224, 0.988, 21.266], [3.948, 7.977, 21.46], [0.244, 4.273, 17.472], [6.438, 6.234, 23.221], [7.749, 9.987, 19.011], [-0.182, 6.234, 21.75], [5.067, 6.229, 21.748], [2.483, 4.476, 22.856], [6.401, 1.034, 19.003], [5.258, 9.746, 19.623], [8.44, 4.76, 18.457], [3.201, 7.681, 18.546], [5.517, 8.112, 15.068], [3.969, 2.844, 17.154], [0.702, 7.65, 17.271], [2.413, 0.509, 14.8], [4.295, 6.068, 15.758], [7.845, 9.598, 10.441], [2.66, 3.93, 15.313], [0.752, 9.203, 14.768], [6.828, 0.529, 12.21], [1.601, 8.021, 15.726], [0.238, 3.92, 14.903], [1.804, 6.423, 14.99], [8.504, 3.241, 15.742], [9.255, 9.908, 18.096], [7.73, 7.176, 12.069], [8.849, 5.815, 15.895], [0.218, 1.503, 15.082]]}, "run_times": ["melt and quench of 2 cells with the learned potential PET-MAD, 64 runs (161 atoms): 2,512 to 5,317 s each on 4 vCPUs (AMD EPYC, Intel Xeon).", "r²SCAN relaxation, 128 runs (161 atoms): 124 to 1,238 s each on 16 vCPUs (AMD EPYC, Intel Xeon).", "HSE06 single point, 4 runs (161 atoms): 548 to 778 s each on 16 vCPUs (AMD EPYC, Intel Xeon)."]}